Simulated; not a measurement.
{"formula": "AgVO3", "space_group": "Cm", "property": "phonon spectrum", "method": {"name": "harmonic phonons by finite displacements in r²SCAN", "program": "The DFT code for the forces and phonopy 4.13 for the interpolation, with our own scripts for the force constants and sums", "known_error": "In our tests of r²SCAN on insulators without moments, the highest optical frequency at Γ, without any longitudinal shift, was typically 1.3% from the measured one (91 crystals) and the entropy at 298 K 1.2% (62), with nine in ten within about 6 and 4%, but one soft polar mode was 30% too low."}, "notes": ["The force constants are from frozen waves at 6 distinct wavevectors, on a superlattice that is at least 7 Å across. One 10.5 Å across wasn't run, since it might have passed our limits on one calculation's memory, time or number of runs.", "The LO–TO splitting is from Born charges and ε∞ found by perturbation theory with r²SCAN.", "The optical frequencies at Γ are without the shift of the longitudinal modes.", "The sums over the modes are given whether or not the crystal survives to each temperature, and leave out anharmonicity and thermal expansion.", "An instability between the calculated wavevectors could be missed, as could a weak one to a uniform strain.", "The Debye temperature is that of a Debye spectrum with the same mean frequency, and can lie far from the usual one, which rests on the sound waves.", "The dispersion's lines are in the reciprocal axes of the conventional cell, and run from Γ up to the wave that doubles the primitive cell. A point with * is interpolated, which is least sure for the lowest branches, and can make a real mode imaginary. At ζ = 0 the longitudinal modes have their shift for that direction. On a superlattice under 10 Å across, a low mode with * can be off by half or more, as one was in our test of HfVGe. Here the interpolation may well make the lowest modes too soft.", "Wavevectors q are in the reciprocal axes of the conventional cell.", "The remaining notes are on the crystal's structure and ground state.", "r²SCAN puts Cu's and Ag's filled d levels too high, so such a compound's gap is typically 0.8 to 1.5 eV too narrow, and can close."], "caution": "Some of these results are doubtful; see the notes after them.", "structure": {"cell": {"a": 18.106, "b": 3.553, "c": 8.012, "beta": 104.64}, "sites": [["Ag", "2a", 0, 0, 0], ["Ag", "2a", 0.0988, 0, 0.7311], ["Ag", "2a", 0.2973, 0, 0.9079], ["Ag", "2a", 0.5508, 0, 0.3697], ["V", "2a", 0.2294, 0, 0.4303], ["V", "2a", 0.4205, 0, 0.6383], ["V", "2a", 0.6772, 0, 0.0944], ["V", "2a", 0.8719, 0, 0.3021], ["O", "2a", 0.1428, 0, 0.4645], ["O", "2a", 0.2005, 0, 0.1529], ["O", "2a", 0.2894, 0, 0.6247], ["O", "2a", 0.3601, 0, 0.3651], ["O", "2a", 0.4279, 0, 0.8517], ["O", "2a", 0.5129, 0, 0.6302], ["O", "2a", 0.5852, 0, 0.104], ["O", "2a", 0.6712, 0, 0.8814], ["O", "2a", 0.7389, 0, 0.3607], ["O", "2a", 0.8126, 0, 0.1024], ["O", "2a", 0.8989, 0, 0.575], ["O", "2a", 0.9587, 0, 0.27]], "relaxed_in": "r²SCAN", "starting_structure": "a calculated one from the Materials Project"}, "values": {"has_imaginary_modes": null, "highest_frequency_cm-1": 919, "optical_frequencies_at_gamma_cm-1": [50, 54, 58, 65, 66, 69, 77, 79, 83, 88, 100, 107, 119, 134, 143, 162, 170, 170, 182, 185, 208, 215, 229, 240, 246, 252, 255, 264, 271, 292, 297, 299, 304, 317, 334, 351, 361, 392, 397, 414, 443, 463, 474, 485, 490, 506, 507, 675, 698, 732, 768, 807, 819, 843, 855, 894, 904], "highest_longitudinal_frequency_at_gamma_cm-1": 919, "frequencies_at_zone_boundary_cm-1": {"q = (1, 0, 1/2)": [13, 32, 41, 49, 54, 57, 61, 63, 73, 77, 86, 105, 105, 105, 108, 117, 124, 142, 150, 172, 174, 181, 196, 211, 214, 225, 230, 245, 254, 256, 269, 271, 292, 296, 302, 306, 314, 336, 349, 355, 393, 399, 416, 444, 470, 481, 490, 491, 507, 512, 675, 698, 749, 784, 818, 832, 839, 878, 889, 911], "q = (0, 0, 1/2)": [20, 42, 48, 54, 56, 57, 58, 67, 73, 75, 81, 81, 94, 105, 118, 121, 133, 134, 161, 170, 172, 175, 195, 198, 213, 227, 238, 246, 255, 256, 272, 275, 289, 293, 297, 312, 315, 332, 351, 363, 387, 407, 416, 446, 465, 486, 490, 490, 508, 520, 675, 698, 751, 756, 827, 833, 851, 859, 893, 915], "q = (1, 0, 0)": [29, 32, 34, 52, 58, 58, 62, 67, 67, 69, 77, 78, 86, 111, 120, 137, 139, 144, 145, 163, 175, 187, 194, 198, 213, 228, 241, 247, 249, 257, 268, 276, 290, 298, 298, 306, 316, 335, 353, 364, 388, 410, 424, 441, 463, 477, 485, 489, 507, 508, 675, 698, 759, 781, 811, 821, 851, 889, 894, 915], "q = (1/2, 1/2, 0)": [46, 54, 55, 60, 63, 68, 71, 81, 86, 95, 106, 110, 125, 129, 158, 163, 174, 177, 178, 189, 195, 204, 221, 224, 230, 233, 238, 242, 258, 259, 281, 290, 348, 354, 376, 379, 382, 383, 389, 394, 405, 408, 421, 424, 457, 466, 480, 486, 687, 708, 713, 721, 739, 777, 799, 818, 845, 850, 867, 888], "q = (1/2, 1/2, 1/2)": [47, 52, 56, 62, 63, 65, 72, 80, 86, 91, 104, 106, 125, 136, 151, 168, 170, 172, 179, 187, 195, 213, 219, 224, 227, 238, 240, 242, 262, 264, 271, 288, 350, 355, 372, 379, 382, 383, 386, 397, 405, 406, 424, 425, 456, 465, 480, 485, 686, 708, 712, 720, 741, 773, 802, 820, 843, 851, 868, 889]}, "dispersion_cm-1": {"(ζ, 0, 0)": {"ζ = 0": [0, 0, 0, 50, 58, 61, 65, 66, 69, 77, 79, 83, 88, 100, 107, 133, 140, 143, 162, 170, 172, 182, 185, 209, 215, 229, 240, 246, 253, 255, 266, 271, 292, 299, 299, 304, 317, 334, 351, 363, 393, 408, 423, 443, 465, 475, 485, 490, 506, 507, 675, 698, 732, 807, 815, 820, 848, 887, 896, 914], "ζ = 1/2*": [18, 19, 37, 49, 50, 63, 65, 66, 68, 75, 76, 78, 88, 101, 125, 127, 139, 142, 157, 166, 172, 185, 189, 204, 214, 229, 244, 244, 251, 256, 267, 272, 294, 296, 298, 305, 316, 335, 352, 364, 390, 410, 423, 442, 464, 476, 485, 489, 507, 507, 675, 698, 742, 798, 812, 820, 850, 888, 895, 914], "ζ = 1": [29, 32, 34, 52, 58, 58, 62, 67, 67, 69, 77, 78, 86, 111, 120, 137, 139, 144, 145, 163, 175, 187, 194, 198, 213, 228, 241, 247, 249, 257, 268, 276, 290, 298, 298, 306, 316, 335, 353, 364, 388, 410, 424, 441, 463, 477, 485, 489, 507, 508, 675, 698, 759, 781, 811, 821, 851, 889, 894, 915]}, "(0, ζ, 0)": {"ζ = 0": [0, 0, 0, 50, 54, 59, 65, 66, 69, 77, 79, 83, 88, 100, 107, 119, 134, 143, 162, 170, 170, 185, 185, 208, 215, 229, 240, 248, 252, 255, 264, 272, 293, 297, 301, 313, 334, 351, 354, 361, 392, 397, 414, 443, 463, 474, 485, 506, 507, 674, 697, 732, 747, 768, 807, 819, 843, 855, 894, 904], "ζ = 1/2*": [46, 53, 57, 60, 63, 68, 71, 81, 86, 94, 105, 107, 126, 137, 154, 164, 171, 177, 178, 189, 194, 210, 216, 223, 229, 237, 239, 243, 256, 260, 281, 290, 350, 352, 375, 380, 381, 383, 389, 395, 406, 407, 421, 424, 457, 466, 480, 486, 687, 708, 713, 720, 741, 774, 801, 820, 844, 850, 867, 888], "ζ = 1": [29, 32, 34, 52, 58, 58, 62, 67, 67, 69, 77, 78, 86, 111, 120, 137, 139, 144, 145, 163, 175, 187, 194, 198, 213, 228, 241, 247, 249, 257, 268, 276, 290, 298, 298, 306, 316, 335, 353, 364, 388, 410, 424, 441, 463, 477, 485, 489, 507, 508, 675, 698, 759, 781, 811, 821, 851, 889, 894, 915]}, "(0, 0, ζ)": {"ζ = 0": [0, 0, 0, 50, 54, 59, 65, 66, 69, 77, 79, 83, 89, 100, 107, 122, 134, 155, 163, 170, 170, 182, 185, 208, 215, 229, 240, 246, 252, 255, 264, 271, 292, 299, 299, 304, 317, 334, 351, 362, 393, 399, 415, 444, 470, 485, 490, 490, 507, 520, 675, 698, 732, 770, 818, 842, 850, 859, 897, 916], "ζ = 1/4*": [13, 24, 42, 52, 53, 60, 64, 66, 71, 76, 78, 85, 86, 90, 121, 125, 133, 145, 161, 170, 170, 180, 187, 207, 214, 226, 241, 246, 253, 255, 268, 273, 291, 295, 298, 308, 316, 334, 350, 363, 388, 406, 415, 445, 468, 485, 490, 490, 507, 520, 675, 698, 739, 766, 822, 840, 848, 859, 895, 916], "ζ = 1/2": [20, 42, 48, 54, 56, 57, 58, 67, 73, 75, 81, 81, 94, 105, 118, 121, 133, 134, 161, 170, 172, 175, 195, 198, 213, 227, 238, 246, 255, 256, 272, 275, 289, 293, 297, 312, 315, 332, 351, 363, 387, 407, 416, 446, 465, 486, 490, 490, 508, 520, 675, 698, 751, 756, 827, 833, 851, 859, 893, 915]}}, "density_of_states": {"bin_width_cm-1": 50, "percent_of_modes": [4, 16, 7, 9, 11, 7, 5, 10, 7, 5, 1, 0, 0, 2, 4, 2, 5, 4, 1]}, "mean_frequency_cm-1": 341, "mean_frequency_by_element_cm-1": {"Ag": 84, "V": 360, "O": 420}, "debye_temperature_of_the_mean_frequency_K": 654, "widest_gap_cm-1": 0, "zero_point_energy_meV_per_atom": 63.4, "vibrational_free_energy_meV_per_atom": {"50 K": 63, "100 K": 60, "200 K": 47, "298 K": 26, "600 K": -75, "1000 K": -265}, "vibrational_entropy_J_per_K_mol_atoms": {"50 K": 3.1, "100 K": 8.1, "200 K": 17.1, "298 K": 24.1, "600 K": 39.1, "1000 K": 51.2}, "isochoric_heat_capacity_J_per_K_mol_atoms": {"50 K": 4.9, "100 K": 9.8, "200 K": 16.0, "298 K": 19.3, "600 K": 23.1, "1000 K": 24.2}, "isochoric_specific_heat_at_298_K_J_per_g_K": 0.467, "mean_on_site_force_constant_N_per_m": {"Ag": 61, "V": 563, "O": 221}, "rms_displacement_along_one_axis_at_298_K_Å": null, "rms_displacement_along_one_axis_at_0_K_Å": null, "rms_displacement_by_axis_at_298_K_Å": null}, "measured": ["Measured: highest zone-centre phonon 947 cm⁻¹ (powder, 295 K, Raman spectroscopy)."], "ground_state": {"method": "r²SCAN", "program": "dft", "energy_above_hull_meV_per_atom": 0, "magnetic_order": "none"}, "notes_on_the_results": {"notes": ["No mode is imaginary at the wavevectors that were calculated. Between them the interpolation dips to 13i cm⁻¹ in a few modes, which is probably its own error.", "The zone's boundary is listed only where a wave doubles the cell. The softest mode there has 57% of its kinetic energy on Ag, 23% on V and 21% on O, and moves the atoms mostly along b. Ag moves furthest.", "The spectrum has no gap wider than 6 cm⁻¹.", "The displacements are unsettled and may be far off, and the sums at 50 to 200 K are less sure than the rest, since they rest on the longest waves, which the interpolation makes too soft.", "A mode at Γ or on the zone's boundary is too soft, beside the calculation's noise, to be sure of its frequency or that it's real."]}, "run_times": {"this_property": ["r²SCAN single point, 321 runs: from 15 s (20 atoms, 112 k-points) to 74 s (40 atoms, 56 k-points) on 16 vCPUs, summing to 3.1 h.", "r²SCAN DFPT permittivity and Born charges with their ground state (20 atoms, 80 k-points, further k-points of its own for the field's response): 3.0 min on 4 vCPUs (Intel Xeon).", "phonopy, phonon spectrum and thermal properties from given force constants (20 atoms): 30 s on 4 vCPUs (Intel Xeon).", "phonopy, phonon density of states from given force constants (20 atoms): 12 s on 4 vCPUs (Intel Xeon).", "phonopy, phonon dispersion from given force constants (20 atoms): 2 s on 4 vCPUs (Intel Xeon).", "Together these used 50 vCPU-hours."]}}